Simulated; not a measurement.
{"formula": "Zr2Ni3P3", "space_group": "Pnma", "property": "Bader charges", "method": {"name": "r²SCAN, with Bader's analysis of the density", "program": "our DFT code", "known_error": "In our tests on over 100 crystals, our DFT code's and VASP's mean charges of an element differed by 0.01 e in the median, and by about 0.3 e at most, in perchlorates, where our DFT code's match a calculation with all the electrons."}, "notes": ["Sites are numbered by element in the order of the structure's list, and are given only where an element's atoms differ by 0.05 e or more.", "A Bader charge is not an oxidation state: in a salt it's usually smaller, and in an alloy it also counts how the atoms share the space.", "Our own script averages the atoms' charges, and gives any maximum of the density on a bond between two like atoms of a non-metal or metalloid to those atoms.", "Electrons between the atoms, as in an electride, count as an atom's unless the density has a maximum there."], "structure": {"cell": {"a": 12.276, "b": 3.625, "c": 10.001}, "sites": [["Zr", "4c", 0.0041, 0.25, 0.1631], ["Zr", "4c", 0.2908, 0.25, 0.0736], ["Ni", "4c", 0.0169, 0.25, 0.596], ["Ni", "4c", 0.2822, 0.25, 0.3652], ["Ni", "4c", 0.3351, 0.25, 0.7758], ["P", "4c", 0.101, 0.25, 0.3975], ["P", "4c", 0.1464, 0.25, 0.7631], ["P", "4c", 0.3712, 0.25, 0.5553]], "relaxed_in": "r²SCAN", "starting_structure": "a calculated one from the Materials Project"}, "values": {"mean_charges_e": {"Zr": 1.74, "Ni": -0.06, "P": -1.1}, "charges_of_unlike_sites_e": {"Ni1": -0.02, "Ni2": -0.14, "Ni3": -0.03, "P1": -0.9, "P2": -1.08, "P3": -1.32}, "mean_basin_volumes_Å3": {"Zr": 13.0, "Ni": 11.2, "P": 17.3}}, "ground_state": {"method": "r²SCAN", "program": "our DFT code", "energy_above_hull_meV_per_atom": 0, "magnetic_order": "none"}, "run_times": {"this_property": ["Our DFT code, r²SCAN single point with Bader charges (32 atoms, 216 k-points): 57 s on 16 vCPUs (AMD EPYC)."]}}